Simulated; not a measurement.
{"formula": "ZrCo2Zn20", "space_group": "Fd-3m", "property": "electric field gradients and quadrupole couplings", "method": {"name": "r²SCAN", "program": "dft", "known_error": "In our tests on 74 crystals, 83 quadrupole couplings of various elements lay typically 10% from the measured ones, and within 25% four times in five, though small ones can be far off."}, "notes": ["The gradients are for atoms at rest. Vzz is the tensor's principal value of largest size. A coupling is the size of eQVzz/h, for the isotope's tabulated quadrupole moment Q (Stone, IAEA, INDC(NDS)-0833, 2021). A site's number counts its element's sites in the structure's order."], "caution": "Some of these results are doubtful; see the notes after them.", "values": {"sites": {"Zr": {"Vzz_1e21_V_per_m2": 0.0}, "Co": {"Vzz_1e21_V_per_m2": -4.25, "asymmetry": 0.0, "Vzz_axis": "along ⟨111⟩", "isotope": "59Co", "quadrupole_coupling_size_MHz": 43.2, "highest_NQR_line_MHz": 9.25}, "Zn1": {"Vzz_1e21_V_per_m2": -5.69, "asymmetry": 0.0, "isotope": "67Zn", "quadrupole_coupling_size_MHz": 16.8, "highest_NQR_line_MHz": 5.04}, "Zn2": {"Vzz_1e21_V_per_m2": -9.31, "asymmetry": 0.21, "isotope": "67Zn", "quadrupole_coupling_size_MHz": 27.5, "highest_NQR_line_MHz": 8.16}, "Zn3": {"Vzz_1e21_V_per_m2": -4.97, "asymmetry": 0.96, "isotope": "67Zn", "quadrupole_coupling_size_MHz": 14.7, "highest_NQR_line_MHz": 3.9}}}, "structure": {"origin_choice": 2, "cell": {"a": 13.699}, "sites": [["Zr", "8a", 0.125, 0.125, 0.125], ["Co", "16d", 0.5, 0.5, 0.5], ["Zn", "16c", 0, 0, 0], ["Zn", "48f", 0.4885, 0.125, 0.125], ["Zn", "96g", 0.0595, 0.0595, 0.3246]], "relaxed_in": "r²SCAN", "starting_structure": "a calculated one from the Materials Project"}, "ground_state": {"method": "r²SCAN", "program": "dft", "energy_above_hull_meV_per_atom": 0, "magnetic_order": "none"}, "notes_on_the_results": {"notes": ["Among the atoms of Co, Vzz lies along 4 different directions.", "By Löwdin's projections, Co's d orbitals hold 8.30 electrons, and dxy + dx²−y² − (dxz + dyz)/2 − dz² is −0.03, with z along the axis of Vzz. These counts move charge from anions to cations, so they compare only between sites with like neighbours, and to about 0.03 electron. A positive imbalance makes Vzz more positive, but uneven p orbitals, which aren't counted, often outweigh it.", "At Zn1, Zn2 and Zn3, a coarser mesh of k-points may change the gradient by up to a quarter, or by 0.04 × 10²¹ V/m² where it is small.", "Where the asymmetry is near 1, Vzz's sign and axis say little."]}, "run_times": {"this_property": ["r²SCAN single point with electric field gradients, 2 runs (46 atoms): 22 s (5×5×5 k-mesh) and 31 s (6×6×6 k-mesh) on 16 vCPUs (AMD EPYC).", "r²SCAN single point (46 atoms, 5×5×5 k-mesh): 21 s on 16 vCPUs (AMD EPYC).", "Together these used 20 vCPU-minutes."]}}